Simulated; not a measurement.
{"formula": "YRh3In2", "space_group": "P-3m1", "property": "Bader charges", "method": {"name": "r²SCAN, with Bader's analysis of the density", "program": "our DFT code", "known_error": "In our tests on over 100 crystals, our DFT code's and VASP's mean charges of an element differed by 0.01 e in the median, and by about 0.3 e at most, in perchlorates, where our DFT code's match a calculation with all the electrons."}, "notes": ["Sites are numbered by element in the order of the structure's list, and are given only where an element's atoms differ by 0.05 e or more.", "A Bader charge is not an oxidation state: in a salt it's usually smaller, and in an alloy it also counts how the atoms share the space.", "Our own script averages the atoms' charges, and gives any maximum of the density on a bond between two like atoms of a non-metal or metalloid to those atoms.", "Electrons between the atoms, as in an electride, count as an atom's unless the density has a maximum there."], "values": {"mean_charges_e": {"Y": 1.65, "Rh": -0.88, "In": 0.5}, "charges_of_unlike_sites_e": {"Rh1": -0.91, "Rh2": -0.73, "Rh3": -1.0, "In1": 0.33, "In2": 0.66, "In3": 0.5}, "mean_basin_volumes_Å3": {"Y": 13.2, "Rh": 19.7, "In": 16.2}}, "structure": {"cell": {"a": 4.618, "c": 11.343}, "sites": [["Y", "2d", "1/3", "2/3", 0.1697], ["Rh", "2c", 0, 0, 0.2607], ["Rh", "2d", "1/3", "2/3", 0.4233], ["Rh", "2d", "1/3", "2/3", 0.9165], ["In", "1a", 0, 0, 0], ["In", "1b", 0, 0, 0.5], ["In", "2d", "1/3", "2/3", 0.6658]], "relaxed_in": "r²SCAN", "starting_structure": "a calculated one from the Alexandria database"}, "ground_state": {"method": "r²SCAN", "program": "our DFT code", "energy_above_hull_meV_per_atom": 11, "magnetic_order": "none"}, "run_times": {"this_property": ["Our DFT code, r²SCAN single point with Bader charges (12 atoms, 605 k-points): 12 s on 16 vCPUs (AMD EPYC)."]}}